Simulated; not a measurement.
{"formula": "CdGeN2", "space_group": "I-42d", "property": "Seebeck coefficient against doping and temperature", "of": {"carriers": "holes"}, "method": {"name": "Boltzmann equation at a constant relaxation time, on r²SCAN's bands with spin–orbit coupling", "program": "The DFT code and BoltzTraP2 26.3.1", "known_error": "In our only tests with gaps over 1 eV in r²SCAN, on three oxides and TiCoSb, whose gaps reach 2.2 eV, it fell short of all 14 measured coefficients, typically by a third."}, "notes": ["BoltzTraP2 interpolated the bands from 252 k-points that symmetry leaves distinct, and misses further points near the edges by about 1 meV.", "Each mass is that of one parabolic band with as many holes and the same conductivity or Seebeck coefficient.", "The values without an axis are for grains of all orientations side by side.", "While one sign of carrier conducts, the coefficient depends on how the relaxation time changes with energy, and not on its length. The second set of values has scattering in proportion to the density of states, which in doped crystals missed measurements by more, nearly always falling short, and sometimes had the wrong sign.", "Doping only moves the Fermi level in the static crystal's bands, which is crude at 10²¹ per cm³. Phonon drag and polarons are left out, and whether the crystal can be so doped or so heated isn't calculated.", "The remaining notes are on the crystal's structure and ground state.", "The gap in r²SCAN is typically 20 to 30% too narrow, by our tests."], "caution": "Some of these results are doubtful; see the notes after them.", "structure": {"cell": {"a": 4.92, "c": 8.624}, "sites": [["Cd", "4a", 0, 0, 0], ["Ge", "4b", 0, 0, 0.5], ["N", "8d", 0.3186, 0.25, 0.125]], "relaxed_in": "r²SCAN", "starting_structure": "a calculated one from the Materials Project"}, "values": {"net_doping_per_cm3": [1e+18, 1e+19, 1e+20, 1e+21], "seebeck_coefficient_microvolt_per_K": {"300 K": [675, 478, 293, 152], "600 K": [801, 603, 406, 218], "900 K": [806, 644, 446, 250]}, "seebeck_coefficient_with_scattering_by_density_of_states_microvolt_per_K": {"300 K": [503, 308, 140, 45], "600 K": [679, 481, 289, 134], "900 K": [-526, 510, 371, 192]}, "seebeck_coefficient_by_axis_microvolt_per_K": {"a": {"300 K": [698, 500, 310, 158], "600 K": [808, 610, 412, 221], "900 K": [816, 648, 450, 253]}, "c": {"300 K": [627, 431, 252, 135], "600 K": [779, 581, 386, 205], "900 K": [772, 630, 433, 239]}}, "conductivity_over_relaxation_time_1e18_per_ohm_m_s": {"300 K": [0.023, 0.23, 2.1, 18], "600 K": [0.016, 0.16, 1.6, 15], "900 K": [0.013, 0.13, 1.3, 12]}, "conductivity_over_relaxation_time_by_axis_1e18_per_ohm_m_s": {"a": {"300 K": [0.023, 0.23, 2.3, 20], "600 K": [0.018, 0.18, 1.8, 17], "900 K": [0.015, 0.15, 1.5, 14]}, "c": {"300 K": [0.022, 0.22, 1.9, 12], "600 K": [0.012, 0.12, 1.1, 10], "900 K": [0.0091, 0.088, 0.87, 8.1]}}, "undoped_seebeck_coefficient_microvolt_per_K": {"900 K": -535}, "undoped_seebeck_coefficient_with_scattering_by_density_of_states_microvolt_per_K": {"900 K": -608}, "undoped_seebeck_coefficient_by_axis_microvolt_per_K": {"a": {"900 K": -510}, "c": {"900 K": -581}}, "undoped_conductivity_over_relaxation_time_1e18_per_ohm_m_s": {"900 K": 0.007}, "undoped_conductivity_over_relaxation_time_by_axis_1e18_per_ohm_m_s": {"a": {"900 K": 0.0068}, "c": {"900 K": 0.0074}}, "undoped_carriers_of_each_sign_per_cm3": {"900 K": 4.1e+16}, "fermi_level_below_the_valence_band_top_eV": {"300 K": [-0.12, -0.06, 0.0, 0.08], "600 K": [-0.33, -0.21, -0.09, 0.04], "900 K": [-0.57, -0.39, -0.21, -0.02]}, "conductivity_mass_in_electron_masses": {"300 K": [1.2, 1.3, 1.3, 1.6], "600 K": [1.8, 1.8, 1.8, 1.9], "900 K": [2.2, 2.2, 2.2, 2.3]}, "seebeck_mass_in_electron_masses": {"300 K": [4.1, 4.1, 4.5, 6.2], "600 K": [5.4, 5.4, 5.4, 5.6], "900 K": [5.0, 5.0, 5.0, 4.9]}, "highest_power_factor_over_relaxation_time_1e10_W_per_m_K2_s": {"300 K": 41, "600 K": 69, "900 K": 76}, "doping_at_that_power_factor_per_cm3": {"300 K": 1e+21, "600 K": 1e+21, "900 K": 1e+21}, "seebeck_coefficient_at_that_power_factor_microvolt_per_K": {"300 K": 152, "600 K": 218, "900 K": 250}, "gap_of_these_bands_eV": 1.23}, "ground_state": {"method": "r²SCAN", "program": "dft", "energy_above_hull_meV_per_atom": 10, "magnetic_order": "none"}, "notes_on_the_results": {"notes": ["The undoped crystal's own electrons and holes change the coefficient by 10 μV/K or more up to 10¹⁸ per cm³ at 900 K, and the second set's often at heavier doping and lower temperature too. Those values hang on the gap, and on giving electrons and holes the same relaxation time. r²SCAN usually makes a gap too narrow. HSE06 gives these bands a gap of 2.03 eV.", "The bands have a gap of 1.23 eV, against a gap of 1.23 eV without spin–orbit coupling.", "Within 0.3 eV of their top, the valence bands have maxima at Γ (one valley), at a point near k = (0.63, 0, 0.01) (4 valleys, 0.02 eV lower) and at Γ (one valley, 0.29 eV lower). Here k is in the reciprocal axes of the conventional cell. Valleys with a barrier of under 15 meV between them count as one.", "The undoped values hang on the gap, and the coefficient above all on the assumption that electrons and holes have the same relaxation time. At 900 K they hold only for a perfect crystal, since a real one's defects can outnumber so few carriers. At 300 and 600 K the gap is too wide for the sums to give them.", "The highest power factor is sought among the dopings of 10¹⁷ to 10²¹ per cm³ that give the coefficient the carriers' own sign, and leave the Fermi level within 0.5 eV of the gap. At 300, 600 and 900 K it is still rising at one of those limits.", "The remaining notes are on the crystal's structure and ground state.", "The crystal lies 10 meV per atom above another structure of this formula, one from the Materials Project in space group Pna2_1."]}, "run_times": {"this_property": ["r²SCAN+SOC single point with band energies, 3 runs (8 atoms, 5×5×5 k-mesh): from 12 s (bands at 50 k-points) to 20 s (bands at 154 k-points) on 16 vCPUs (AMD EPYC), summing to 44 s.", "r²SCAN+SOC single point with band energies (8 atoms, 5×5×5 k-mesh, bands at 3 k-points): 14 s on 4 vCPUs (AMD EPYC).", "BoltzTraP2, band interpolation and Boltzmann transport (8 atoms, 10 bands, 252 irreducible k-points): 19 s on 4 vCPUs (AMD EPYC).", "BoltzTraP2, band interpolation and search for valleys (8 atoms, 10 bands, 252 irreducible k-points): 16 s on 4 vCPUs (AMD EPYC).", "Together these used 15 vCPU-minutes."]}}